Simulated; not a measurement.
{"formula": "PtGeSeS2", "space_group": "C2/m", "property": "large polarons", "method": {"name": "r²SCAN+rVV10, by Fröhlich's model and Feynman's solution of it, from the band masses, the Born charges and the vibrations at Γ, with the response to a field in r²SCAN", "program": "dft", "known_error": "In our tests on six simple semiconductors and halides, the electrons' coupling lay within 20% of the value that follows from measurements in five (listed by Devreese, arXiv:cond-mat/0004497) and was half of it in CuCl (whose measured phonon we took from memory), and holes, edges of d or f bands and compounds of Pb, Bi or Po weren't tested."}, "notes": ["Spin–orbit coupling is left out. Where an edge is made of the levels of Pt or Se, other than s levels, it can change that carrier's mass severalfold, and the other values change with the mass.", "Masses are in electron masses, at the polar phonons' energy from each band edge, and α is the Fröhlich coupling. The model leaves out short-range forces, which can trap a carrier whatever its α.", "Here k is in the reciprocal vectors of the cell that is given.", "The remaining notes are on the crystal's structure and ground state.", "The gap in r²SCAN+rVV10 is typically 20 to 30% too narrow, by our tests."], "caution": "Some of these results are doubtful; see the notes after them.", "structure": {"cell": {"a": 14.471, "b": 3.525, "c": 9.417, "beta": 109.75}, "sites": [["Pt", "4i", 0.1224, 0, 0.4894], ["Ge", "4i", 0.4201, 0, 0.1913], ["Se", "4i", 0.4051, 0, 0.6986], ["S", "4i", 0.1271, 0, 0.9644], ["S", "4i", 0.3278, 0, 0.3407]], "relaxed_in": "r²SCAN+rVV10", "starting_structure": "a calculated one from the Open Quantum Materials Database"}, "values": {"electron_frohlich_coupling": 0.205, "electron_polaron_binding_meV": 7.1, "electron_polaron_mass_m_e": 0.43, "hole_frohlich_coupling": 0.3, "hole_polaron_binding_meV": 11, "hole_polaron_mass_m_e": 0.91, "mean_longitudinal_polar_phonon_meV": 35}, "ground_state": {"method": "r²SCAN+rVV10", "program": "dft", "energy_above_hull_meV_per_atom": 78, "magnetic_order": "none"}, "notes_on_the_results": {"notes": ["ε∞ is 7.35 and ε₀ is 8.34, and 1/ε∞ − 1/ε₀, as a mean over directions, is 0.0157. The longitudinal polar modes that screen most lie between 17 and 51 meV.", "Electrons, at the zone-boundary point k = (0, 0, 0.5): the conductivity mass is 0.41, and α uses ⟨√m⟩² = 0.42. Summed over the polar modes, α is 0.20, and with a mean phonon of 35 meV the length √(ħ/2mω) is 16.2 Å. The polaron is bound by 7.1 meV, and its mass is 0.43.", "Holes, at the zone-boundary point k = (0, 0, 0.5): the conductivity mass is 0.87, and α uses ⟨√m⟩² = 0.90. Summed over the polar modes, α is 0.30, and with a mean phonon of 35 meV the length √(ħ/2mω) is 10.9 Å. The polaron is bound by 10.6 meV, and its mass is 0.91.", "With so narrow a calculated gap, ε∞ and a light band's mass can be far off, and the polarons' values with them."]}, "run_times": {"this_property": ["r²SCAN+rVV10 finite-difference Γ-point phonons with their ground state (10 atoms, 108 k-points): 53 s on 16 vCPUs (AMD EPYC).", "r²SCAN DFPT permittivity and Born charges with their ground state (10 atoms, 108 k-points, further k-points of its own for the field's response): 38 s on 16 vCPUs (AMD EPYC).", "r²SCAN+rVV10 single point with band energies (10 atoms, 60 k-points, bands at 105 k-points): 20 s on 16 vCPUs (Intel Xeon).", "Together these used 30 vCPU-minutes."]}}